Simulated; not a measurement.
{"formula": "Ti4CAs2", "space_group": "Pbam", "property": "Bader charges", "method": {"name": "r²SCAN, with Bader's analysis of the density", "program": "our DFT code", "known_error": "In our tests on over 100 crystals, our DFT code's and VASP's mean charges of an element differed by 0.01 e in the median, and by about 0.3 e at most, in perchlorates, where our DFT code's match a calculation with all the electrons."}, "notes": ["A Bader charge is not an oxidation state: in a salt it's usually smaller, and in an alloy it also counts how the atoms share the space.", "Our own script averages the atoms' charges, and gives any maximum of the density on a bond between two like atoms of a non-metal or metalloid to those atoms.", "Electrons between the atoms, as in an electride, count as an atom's unless the density has a maximum there."], "caution": "The crystal's structure or ground state is in some doubt; see the notes after the results.", "structure": {"cell": {"a": 6.406, "b": 9.81, "c": 3.41}, "sites": [["Ti", "4g", 0.124, 0.191, 0], ["Ti", "4h", 0.1968, 0.9401, 0.5], ["C", "2a", 0, 0, 0], ["As", "4h", 0.0762, 0.6667, 0.5]], "relaxed_in": "r²SCAN", "starting_structure": "a calculated one from the Alexandria database"}, "values": {"mean_charges_e": {"Ti": 1.39, "C": -2.24, "As": -1.65}, "mean_basin_volumes_Å3": {"Ti": 10.7, "C": 15.1, "As": 24.7}}, "ground_state": {"method": "r²SCAN", "program": "our DFT code", "energy_above_hull_meV_per_atom": 52, "magnetic_order": "ferromagnetic", "kind_of_order_is_decided_in_this_method": false}, "notes_on_the_results": {"notes": ["The remaining notes are on the crystal's structure and ground state.", "The magnetic order is undecided, since the lowest states are too close to rank with confidence. DFT often gives a metal weak moments that the real one lacks, so this one's may not be real."]}, "run_times": {"this_property": ["Our DFT code, r²SCAN single point with Bader charges (14 atoms, 432 k-points, spin-polarised): 46 s on 16 vCPUs (AMD EPYC)."]}}